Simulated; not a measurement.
{"formula": "SrY6Te8", "space_group": "Fm-3m", "property": "orbital make-up of the electronic states", "method": {"name": "r²SCAN+rVV10, with Löwdin's projections of the states", "program": "our DFT code", "known_error": "In our tests on 61 crystals, our DFT code and VASP agreed within 0.05 eV on a centre and 1 point on a share nine times in ten, but another choice of orbitals often changes a share by 10 to 60% of itself, and typically moves a centre by 0.1 eV, or by 0.3 for an early metal's d and 0.7 for a metal's p."}, "notes": ["Our DFT code projects the states on free atoms' orbitals, made orthogonal by Löwdin's method, and our own script averages over energy, so counts and shares are approximate.", "A shell's centre is the mean energy of the middle 80% of its filled states, over all its element's atoms, and its marks are the means around their 10% and 90% points. Its count includes its share of the bonds, so a formally empty shell has one too.", "Energies are from the Fermi level, and states are counted down to −17 eV. A shell may have gaps between its marks, so its centre is a mean and needn't be a level. Weight in a distant band can pull a mark far out, and the centre too.", "Densities of states are of both spins, and are converged to about 5%, except beside narrow peaks and in dips. Those at the Fermi level are averaged over about 0.1 eV, so beside a steep edge they take in its tail.", "The rest of the states lies in shells that aren't named, such as most elements' outer s, or in no orbital, as between the atoms. Most metals' empty p shells aren't projected on, so their neighbours' counts and shares take in part of that weight.", "The empty d shell of Sr is projected on for the shares, and not for the counts.", "The d shells of Sr and Y are wide enough to take in part of the neighbours' states, so their weight in the filled states and at the Fermi level can be too high.", "These states are calculated without spin–orbit coupling, which would split Te 5p."], "structure": {"cell": {"a": 12.303}, "sites": [["Sr", "4a", 0, 0, 0], ["Y", "24d", 0, 0.25, 0.25], ["Te", "8c", 0.25, 0.25, 0.25], ["Te", "24e", 0.2628, 0, 0]], "relaxed_in": "r²SCAN+rVV10", "starting_structure": "a calculated one from the Alexandria database"}, "values": {"filled_shells": {"Y 4d": {"electrons_per_atom": 2.1, "centre_eV": null, "lower_mark_eV": null, "upper_mark_eV": -0.4}, "Te 5s": {"electrons_per_atom": 1.7, "centre_eV": -12.38, "lower_mark_eV": -13.1, "upper_mark_eV": -11.9}, "Te 5p": {"electrons_per_atom": 4.6, "centre_eV": -4.03, "lower_mark_eV": -5.4, "upper_mark_eV": -2.6}}, "states_at_the_fermi_level_per_eV_per_atom": 0.33, "mean_states_per_eV_per_atom_in_ranges_from_the_fermi_level": {"−1.5 to 0 eV": 0.18, "−0.3 to 0 eV": 0.28, "0 to 0.3 eV": 0.39, "0 to 1.5 eV": 0.78}, "shares_at_the_fermi_level_percent": {"Y 4d": 78, "Te 5p": 10, "Sr 4d": 5, "Te 5s": 1, "the rest": 7}, "states_at_the_fermi_level_per_eV_per_atom_of_its_element": {"Sr 4d": 0.24, "Y 4d": 0.65, "Te 5s": 0.004, "Te 5p": 0.061}}, "ground_state": {"method": "r²SCAN+rVV10", "program": "our DFT code", "energy_above_hull_meV_per_atom": 42, "magnetic_order": "none"}, "notes_on_the_results": {"notes": ["Part of Y 4d lies far down, among the s bands, which pull its lower mark down to −9.3 eV, and can pull its centre too, which comes out at −3.55 eV, so neither is given as a value.", "Within 1.5 eV of the Fermi level the density of states, per eV and atom and averaged over about 0.1 eV, is highest (1.31) at the upper end of that range. Unaveraged, it is under 0.002, as in a gap or a very light band, from about −1.92 to −1.37 eV."]}, "run_times": {"this_property": ["Our DFT code, r²SCAN+rVV10 single point with density of states, 2 runs (15 atoms, 5×5×5 k-mesh, 10×10×10 k-mesh for the density of states): 21 to 28 s each on 16 vCPUs (AMD EPYC).", "Of these, the runs added for the analysis of the shells (methods run: r²SCAN+rVV10) used 5.6 vCPU-minutes.", "Of these, the runs added for the analysis of the Fermi level (methods run: r²SCAN+rVV10) used 7.5 vCPU-minutes.", "A calculation may also rest on runs that weren't added for it."]}}